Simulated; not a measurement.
{"formula": "MnPd4Bi", "space_group": "C2/m", "property": "Bader charges", "method": {"name": "r²SCAN, with Bader's analysis of the density", "program": "our DFT code", "known_error": "In our tests on over 100 crystals, our DFT code's and VASP's mean charges of an element differed by 0.01 e in the median, and by about 0.3 e at most, in perchlorates, where our DFT code's match a calculation with all the electrons."}, "notes": ["A Bader charge is not an oxidation state: in a salt it's usually smaller, and in an alloy it also counts how the atoms share the space.", "Our own script averages the atoms' charges, and gives any maximum of the density on a bond between two like atoms of a non-metal or metalloid to those atoms.", "Electrons between the atoms, as in an electride, count as an atom's unless the density has a maximum there.", "The values leave out spin–orbit coupling.", "The remaining notes are on the crystal's structure and ground state.", "A non-collinear magnetic order, of which none was calculated, may be lower.", "r²SCAN can give a metal moments that are too large, or that the real one lacks, and can choose the wrong order."], "caution": "The crystal's structure or ground state is in some doubt; see the notes after the results.", "structure": {"cell": {"a": 4.843, "b": 8.755, "c": 4.831, "beta": 103.91}, "sites": [["Mn", "2a", 0, 0, 0], ["Pd", "4g", 0, 0.3324, 0], ["Pd", "4h", 0, 0.1619, 0.5], ["Bi", "2d", 0, 0.5, 0.5]], "relaxed_in": "r²SCAN", "starting_structure": "a calculated one from the Alexandria database"}, "values": {"mean_charges_e": {"Mn": 0.91, "Pd": -0.35, "Bi": 0.49}, "mean_basin_volumes_Å3": {"Mn": 11.8, "Pd": 17.1, "Bi": 19.0}}, "ground_state": {"method": "r²SCAN", "program": "our DFT code", "energy_above_hull_meV_per_atom": 71, "magnetic_order": "antiferromagnetic"}, "notes_on_the_results": {"notes": ["The remaining notes are on the crystal's structure and ground state.", "In its magnetic order, a distortion strains the crystal by up to 0.4%, which is averaged out in the structure that is given."]}, "run_times": {"this_property": ["Our DFT code, r²SCAN single point with Bader charges (12 atoms, 600 k-points, spin-polarised): 3.0 min on 16 vCPUs (AMD EPYC)."]}}